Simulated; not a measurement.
{"material": "amorphous Hf₃₆La₂₆Si₂₆Ti₁₂ oxide", "nominal_atomic_percent": {"Hf": 12.54, "La": 9.06, "O": 65.16, "Si": 9.06, "Ti": 4.18}, "how_its_cells_were_made": "The learned potential PET-MAD-S 1.6 cooled 6 melts of about 100 atoms (starting temperature 4300 to 4500 K) at 94 to 99 K/ps, with its pressure corrected to DFT's, to 45% of their starting temperature, and then to 300 K in a few ps. VASP, in r²SCAN+rVV10 without spin, then relaxed each glass's atoms and volume at 0 K. Springs kept the hot anions from pairing. So fast a quench leaves more disorder than a real glass has, and the composition may really crystallise or unmix.", "cell": "Number 6 of 6. One cell's values scatter about the glass's.", "atoms_in_the_cell": {"Hf": 13, "La": 8, "O": 64, "Si": 9, "Ti": 4}, "structure": {"method": "A learned potential's quench, last relaxed in r²SCAN+rVV10 by our DFT code.", "cubic_cell_side_angstrom": 10.871, "positions_angstrom": {"Hf": [[8.18, 0.02, 8.32], [10.59, 2.33, 7.9], [9.51, 0.23, 3.05], [5.17, 7.68, 2.78], [8.81, 5.23, 9.51], [3.78, 10.13, 4.38], [2.35, 7.69, 6.96], [0.96, 6.92, 0.15], [5.06, 0.59, 10.66], [2.13, 9.56, 1.27], [0.92, 1.31, 0.73], [5.51, 6.22, 7.97], [8.63, 2.19, 10.79]], "La": [[7.42, 3.22, 6.92], [4.45, 1.16, 7.22], [0.14, 10.13, 6.05], [3.71, 2.91, 2.3], [9.22, 6.19, 6.11], [10.3, 4.05, 2.63], [9.03, 7.69, 2.78], [1.82, 6.71, 3.62]], "O": [[1.27, 10.56, 10.36], [9.9, 1.79, 1.61], [3.06, 0.62, 1.18], [10.77, 8.24, 10.0], [6.77, 7.62, 1.63], [2.7, 8.06, 10.8], [2.11, 9.36, 8.05], [9.03, 6.99, 8.35], [3.43, 8.89, 2.69], [2.19, 8.75, 5.21], [6.25, 3.15, 3.27], [4.89, 2.65, 0.13], [6.11, 1.85, 5.6], [5.84, 9.96, 0.76], [8.19, 6.5, 10.84], [0.85, 2.91, 5.96], [10.46, 6.19, 4.12], [5.67, 7.28, 10.0], [0.0, 5.67, 9.69], [7.75, 1.0, 3.69], [5.98, 5.68, 3.66], [5.24, 5.19, 6.2], [7.04, 1.13, 0.71], [8.8, 0.16, 10.34], [1.56, 2.76, 3.36], [0.67, 5.55, 1.62], [0.01, 2.12, 9.94], [4.89, 4.98, 9.74], [10.69, 1.17, 4.45], [7.83, 7.72, 4.89], [9.9, 9.46, 4.1], [1.73, 3.13, 0.76], [7.24, 3.75, 10.37], [5.61, 2.88, 8.44], [1.42, 3.69, 8.5], [2.36, 5.46, 10.46], [9.52, 0.99, 6.88], [3.58, 4.6, 3.98], [8.46, 9.88, 1.79], [9.67, 9.54, 8.01], [0.32, 7.67, 7.25], [7.4, 10.2, 6.55], [4.62, 9.96, 6.09], [4.16, 7.04, 4.55], [1.27, 0.86, 7.88], [7.26, 5.24, 8.11], [1.98, 5.85, 6.07], [9.67, 4.15, 7.62], [2.37, 0.76, 5.02], [6.22, 0.32, 9.01], [4.14, 6.45, 1.47], [6.11, 7.81, 7.07], [3.5, 0.37, 9.28], [3.58, 6.82, 8.27], [0.8, 8.11, 1.86], [9.76, 3.99, 0.1], [4.86, 0.97, 3.53], [3.46, 3.21, 6.58], [8.17, 4.96, 2.39], [0.66, 10.72, 2.11], [7.66, 8.98, 10.32], [8.55, 2.07, 8.76], [5.68, 9.22, 3.95], [8.01, 4.37, 4.9]], "Si": [[10.18, 8.1, 8.53], [6.3, 1.62, 4.01], [7.15, 4.52, 3.53], [4.67, 5.5, 4.74], [7.55, 10.33, 0.49], [1.25, 1.9, 4.68], [7.01, 7.6, 10.86], [5.67, 3.57, 9.89], [2.0, 10.7, 8.91]], "Ti": [[3.87, 6.5, 10.55], [6.54, 8.91, 5.71], [2.07, 4.13, 6.8], [0.84, 4.08, 10.25]]}}, "density": {"method": "The volume that VASP's r²SCAN+rVV10 gave after the learned potential's quench.", "known_error": "It was 4% from the measured density (root mean square) in 45 oxide glasses and dense films.", "g_per_cm3": 6.33}, "thermal_conductivity": {"method": "Calculated by the harmonic theory of Allen and Feldman, in r²SCAN+rVV10 without spin, by our plane-wave PAW DFT code. That relaxed the cell's atoms again at its volume, to 0.003 eV/Å, and found its force constants by perturbation theory, at 500 eV and Γ. They were interpolated to 4×4×4 wavevectors, with the long-ranged forces of the Born charges. A mode's diffusivity sums its couplings to the others by the heat flux, and we gave that sum's delta function a Gaussian's standard deviation of 1.2 meV, which is four spacings of the lower half of the modes. The modes have Bose–Einstein statistics, and the structure is frozen at every temperature. Anharmonicity, the long free paths of sound waves, any electrons' heat and a film's interfaces are left out.", "known_error": "It usually reads low, and it failed its check on films. For about 55 bulk oxide glasses at room temperature, it gave a median 0.8 of the measured value, and 0.65 to 1.1 for eight in ten. About a quarter of those were measured as diffusivities, which we multiplied by our own heat capacities. For 19 oxide and nitride films the median was 0.8 too, but that range was 0.5 to 1.6, and it predicted the changes between one laboratory's films no better than assuming none. In–Zn and In–Ga–Zn oxides read 0.45 to 0.75, and no oxide of Hf or Zr could be checked. Other temperatures are nearly unchecked, and the cold values can be much lower still, as Si₃N₄'s was at 100 K.", "at_300_k_w_per_m_k": 0.711, "along_x_y_and_z_at_300_k_w_per_m_k": [0.706, 0.773, 0.654], "by_temperature_w_per_m_k": {"100 K": 0.356, "150 K": 0.489, "200 K": 0.587, "250 K": 0.659, "300 K": 0.711, "400 K": 0.778, "500 K": 0.817, "600 K": 0.841}}, "dielectric_response": {"method": "Perturbation theory in r²SCAN+rVV10 by our DFT code, on a shifted 2×2×2 mesh, with the ions' part from the harmonic modes at Γ. One soft mode can dominate that part in a cell.", "known_error": "These weren't themselves checked against measurements. In 356 oxide cells both constants were a median 2% above those of a method in VASP, whose static constant erred by about 25% against measured oxides. That one was 1.6 to 1.8 times too high for five of nine films with much La or Zr, and only 0.4 to 0.6 of the four highest measured constants, those of Nb₂O₅, SrTa₂O₆, LaLuO₃ and a bismuth borate.", "electronic_dielectric_constant": 3.91, "static_dielectric_constant": 17.5, "mean_born_charges_e": {"Hf": 4.84, "La": 4.19, "O": -2.3, "Si": 3.58, "Ti": 4.7}}, "run_times": ["r²SCAN+rVV10 relaxation, perturbation theory with a field and Allen–Feldman sums in our DFT code (98 atoms): 728 s on 16 vCPUs (AMD EPYC)."]}